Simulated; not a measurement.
{"formula": "LiSn2As2", "space_group": "R-3m", "property": "sound speeds, the Debye temperature, and rough estimates of the thermal conductivity", "method": {"name": "Christoffel's equation for sound, starting from the crystal as relaxed in revPBE", "program": "dft", "run_in": "revPBE", "by_quantity": ["Debye temperature, longitudinal speed of sound, transverse speed of sound: revPBE, from the elastic constants"], "in_general": "The elastic constants, from strained cells in the ground state's own method, give the speeds and the Debye temperature. Cahill's model gives the conductivity of a glass, and Slack's formula a rough one for the crystal, with no scattering calculated and the anharmonicity guessed from Poisson's ratio. In our test on 51 measured crystals, with r²SCAN's elastic constants, Slack's was typically off by a factor of 2.6, either way. The ground state's own program gives the stresses. Our own scripts fit the elastic constants to them, and apply the published formulas.", "caveats": ["revPBE has no long-range dispersion forces, so any speed that rests on contacts between neutral layers, chains or molecules is unsure.", "The real crystal has Sn in place of some of this Li. This is the ideal LiSn₂As₂."]}, "notes": ["revPBE has no long-range dispersion forces, so any speed that rests on contacts between neutral layers, chains or molecules is unsure."], "structure": {"cell": {"a": 4.07, "c": 26.051}, "sites": [["Li", "3a", 0, 0, 0], ["Sn", "6c", 0, 0, 0.2153], ["As", "6c", 0, 0, 0.3973]], "relaxed_in": "revPBE", "starting_structure": "a calculated one, made by putting other elements into a structure from the Materials Project or the Crystallography Open Database and relaxing it with the learned potential PET-OMat"}, "values": {"longitudinal_sound_speed_of_a_polycrystal_in_km/s": 3.06, "shear_sound_speed_of_a_polycrystal_in_km/s": 1.58, "Debye_mean_of_the_sound_speeds_in_km/s": 1.64, "highest_sound_speed_in_any_direction_in_km/s": 3.88, "lowest_sound_speed_in_any_direction_in_km/s": 0.99, "acoustic_impedance_of_a_polycrystal_in_MRayl": 16.1, "Debye_temperature_from_the_elastic_constants_in_K": 167, "least_lattice_thermal_conductivity_at_300_K_by_Cahill's_model_in_W/(m_K)": 0.39, "lattice_thermal_conductivity_at_300_K_by_Slack's_formula_in_W/(m_K)": null}, "notes_on_the_results": {"notes": ["Sound, from the elastic constants by the DFT code's revPBE: in a polycrystal 3.06 km/s lengthwise and 1.58 in shear, from a bulk modulus of 31.8 GPa, a shear modulus of 13.0 GPa and a density of 5.25 g/cm³. Its acoustic impedance is 16.1 MRayl.", "The three waves' speeds in km/s are 3.84, 2.24 and 0.99 along a; 2.65, 1.13 and 1.13 along c. Over all directions they range from 0.99 to 3.88.", "Debye temperature: 167 K, from a mean speed of 1.64 km/s, which is over the single crystal's directions and weights the slowest waves most.", "Cahill's model gives 0.39 W/(m K) at 300 K for the conductivity that its lattice would have as a glass, which is roughly the least that it could have.", "In revPBE it is a metal, whose electrons carry and scatter heat, so Slack's estimate is left out."]}, "run_times": {"this_calculation": ["revPBE relaxation in a fixed cell for the elastic constants, 4 runs (5 atoms, 17×17×17 k-mesh): from 65 s to 2.4 min (both of those: 5 steps) on 16 vCPUs, summing to 6.6 min."]}}